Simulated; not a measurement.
{"formula": "LiMgCl3", "space_group": "C2/m", "property": "Bader charges", "method": {"name": "r²SCAN, with Bader's analysis of the density", "program": "our DFT code", "known_error": "In our tests on over 100 crystals, our DFT code's and VASP's mean charges of an element differed by 0.01 e in the median, and by about 0.3 e at most, in perchlorates, where our DFT code's match a calculation with all the electrons."}, "notes": ["A Bader charge is not an oxidation state: in a salt it's usually smaller, and in an alloy it also counts how the atoms share the space.", "Our own script averages the atoms' charges, and gives any maximum of the density on a bond between two like atoms of a non-metal or metalloid to those atoms.", "The remaining notes are on the crystal's structure and ground state.", "The gap of a halide in r²SCAN is typically 25 to 35% too narrow, by our tests."], "caution": "The crystal's structure or ground state is in some doubt; see the notes after the results.", "values": {"mean_charges_e": {"Li": 0.92, "Mg": 1.74, "Cl": -0.89}, "mean_basin_volumes_Å3": {"Li": 3.7, "Mg": 5.5, "Cl": 31.0}}, "structure": {"cell": {"a": 6.255, "b": 11.084, "c": 6.264, "beta": 108.98}, "sites": [["Li", "4g", 0, 0.1614, 0], ["Mg", "4h", 0, 0.3369, 0.5], ["Cl", "4i", 0.2644, 0, 0.2598], ["Cl", "8j", 0.2472, 0.3173, 0.2553]], "relaxed_in": "r²SCAN", "starting_structure": "a calculated one from the Alexandria database"}, "ground_state": {"method": "r²SCAN", "program": "our DFT code", "energy_above_hull_meV_per_atom": 21, "magnetic_order": "none"}, "notes_on_the_results": {"notes": ["The remaining notes are on the crystal's structure and ground state.", "Learned potentials relaxed some other structures of this formula and put them higher, and DFT didn't calculate them, so one may still be lower."]}, "run_times": {"this_property": ["Our DFT code, r²SCAN single point with Bader charges (10 atoms, 192 k-points): 15 s on 4 vCPUs (Intel Xeon)."]}}